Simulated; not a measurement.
{"formula": "Ru2Rh4Pt3", "space_group": "C2/m", "property": "Bader charges", "method": {"name": "r²SCAN, with Bader's analysis of the density", "program": "our DFT code", "known_error": "In our tests on over 100 crystals, our DFT code's and VASP's mean charges of an element differed by 0.01 e in the median, and by about 0.3 e at most, in perchlorates, where our DFT code's match a calculation with all the electrons."}, "notes": ["A Bader charge is not an oxidation state: in a salt it's usually smaller, and in an alloy it also counts how the atoms share the space.", "Our own script averages the atoms' charges, and gives any maximum of the density on a bond between two like atoms of a non-metal or metalloid to those atoms.", "Electrons between the atoms, as in an electride, count as an atom's unless the density has a maximum there.", "The values leave out spin–orbit coupling."], "structure": {"cell": {"a": 11.558, "b": 3.823, "c": 6.096, "beta": 108.51}, "sites": [["Ru", "4i", 0.3264, 0, 0.0005], ["Rh", "4i", 0.2199, 0, 0.3252], ["Rh", "4i", 0.4434, 0, 0.6747], ["Pt", "2a", 0, 0, 0], ["Pt", "4i", 0.1133, 0, 0.6675]], "relaxed_in": "r²SCAN", "starting_structure": "a calculated one from the Alexandria database"}, "values": {"mean_charges_e": {"Ru": 0.34, "Rh": 0.07, "Pt": -0.32}, "mean_basin_volumes_Å3": {"Ru": 13.0, "Rh": 13.7, "Pt": 15.7}}, "ground_state": {"method": "r²SCAN", "program": "our DFT code", "energy_above_hull_meV_per_atom": 14, "magnetic_order": "none"}, "run_times": {"this_property": ["Our DFT code, r²SCAN single point with Bader charges (9 atoms, 784 k-points): 15 s on 16 vCPUs (AMD EPYC)."]}}